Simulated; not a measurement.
{"formula": "PrTm3S6", "space_group": "P2_1/m", "property": "band gap under pressure", "method": {"name": "r²SCAN, from cells of slightly less and more volume with the shape and atoms relaxed, at 0 K", "program": "our DFT code", "known_error": "In our tests of r²SCAN on nine mostly stiff crystals without moments, the gap's dE/d ln V was on average 1.0 eV from the measured one and its dE/dP 7 meV per GPa, though a soft crystal's error per GPa can be many times that; none of those tests used our PAW files with 4f in the core."}, "notes": ["With 4f held in the core, the band edges are those of the other electrons, and the real crystal may have a 4f level between them.", "The remaining notes are on the crystal's structure and ground state.", "Pr and Tm are calculated as trivalent, with their 4f electrons held in the core, so those moments and levels are left out. Their PAW files are pslibrary's, regenerated with an added f projector that was set by agreement with VASP.", "Tm's empty 4f level may really lie below the conduction band, and narrow the gap.", "The gap in r²SCAN is typically 20 to 30% too narrow, by our tests."], "values": {"gap_slope_with_pressure_meV_per_GPa": -35.9, "gap_slope_with_log_volume_eV": 2.88, "least_direct_gap_slope_with_log_volume_eV": 2.88, "hydrostatic_bulk_modulus_GPa": 80.1}, "structure": {"cell": {"a": 10.973, "b": 3.949, "c": 11.239, "beta": 108.91}, "sites": [["Pr", "2e", 0.0505, 0.25, 0.1965], ["Tm", "2e", 0.1616, 0.25, 0.5877], ["Tm", "2e", 0.4436, 0.25, 0.3333], ["Tm", "2e", 0.6792, 0.25, 0.0015], ["S", "2e", 0.121, 0.25, 0.9638], ["S", "2e", 0.3933, 0.25, 0.5571], ["S", "2e", 0.4777, 0.25, 0.1115], ["S", "2e", 0.731, 0.25, 0.7706], ["S", "2e", 0.8009, 0.25, 0.2514], ["S", "2e", 0.9182, 0.25, 0.5914]], "relaxed_in": "r²SCAN", "starting_structure": "a calculated one from the Materials Project"}, "ground_state": {"method": "r²SCAN", "program": "our DFT code", "energy_above_hull_meV_per_atom": 0, "band_gap_eV": 1.31, "magnetic_order_without_4f_moments": "none"}, "notes_on_the_results": {"notes": ["With 2% less and more volume (steps of 0.02 in ln V), and the shape and atoms relaxed, the pressure changes by +1.67 and −1.53 GPa, which is a bulk modulus of 80.1 GPa. Each 1% of volume changes a by 0.38%, b by 0.35% and c by 0.26%, and the angles too.", "The r²SCAN gap changes by −59 meV when squeezed and by +57 meV when stretched, so dE/d ln V is 2.88 eV and dE/dP is −35.9 meV per GPa.", "The gap stays direct, so the least direct gap has nearly the same slope."]}, "run_times": {"this_property": ["Our DFT code, r²SCAN relaxation in a fixed cell, 7 runs (20 atoms, 90 k-points): from 26 s (3 steps) to 54 s (5 steps) on 16 vCPUs (AMD EPYC), summing to 4.1 min.", "Our DFT code, r²SCAN single point with band energies, 3 runs (20 atoms, bands at 32 k-points): from 12 s (24 k-points) to 14 s (20 k-points) on 16 vCPUs (AMD EPYC), summing to 39 s.", "Together these used 76 vCPU-minutes."]}}